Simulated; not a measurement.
{"formula": "Ba2LaBiO6", "space_group": "C2/m", "property": "point defect", "of": {"defect": "F on O's site", "site": ["O", "4i", 0.266, 0, 0.1887]}, "method": {"name": "r²SCAN supercell at one k-point, searched from several starting structures in PBEsol, corrected for its size, and set against HSE06's band edges", "program": "VASP 6.6.1, with our DFT code for the band edges and the permittivity, and pydefect 0.10.1 for the correction", "known_error": "Twenty donors' levels were 0.15 eV from measured ones on average, but the seven deeper than 0.1 eV were 0.4 off and the worst 1.4; formation energies were 0.5 eV off for Schottky and Frenkel pairs, nearly all in halides, and a like calculation of neutral oxygen vacancies was 0.8 eV off."}, "notes": ["Only the nearest neighbours are listed, so longer bonds may be left out. In such a compound of Bi, HSE06's gap may be too wide as well as too narrow, and the levels' depths err with it. The edges' error also passes into the formation energies of charged states, and of those with a shallow or localised carrier.", "The remaining notes are on the crystal's structure and ground state.", "The gap in r²SCAN is typically 20 to 30% too narrow, by our tests."], "caution": "Some of these results are doubtful; see the notes after them.", "values": {"host_band_gap_eV": 3.5, "stable_charges": [1], "further_charges_may_be_stable": true, "transition_levels": [], "formation_energy_with_fermi_level_at_valence_band_top_eV": {"+1": -1.5}, "formation_energy_with_fermi_level_in_mid_gap_eV": 0.25, "growth_for_these_energies": {"favours_the_defect": "most", "chemical_potentials_from_elements_at_0_K_eV": {"F": -4.04, "O": -1.45}, "in_equilibrium_with": ["solid La₂O₃ from the Materials Project", "solid BaF₂ from the Materials Project", "solid Ba₂Bi₂O₅ from the Materials Project"]}}, "structure": {"cell": {"a": 10.715, "b": 6.205, "c": 6.27, "beta": 125.11}, "sites": [["Ba", "4i", 0.2475, 0, 0.739], ["La", "2a", 0, 0, 0], ["Bi", "2d", 0, 0.5, 0.5], ["O", "4i", 0.266, 0, 0.1887], ["O", "8j", 0.043, 0.2613, 0.3099]], "relaxed_in": "r²SCAN", "starting_structure": "a calculated one from the Materials Project"}, "ground_state": {"method": "r²SCAN", "program": "our DFT code", "energy_above_hull_meV_per_atom": 0, "magnetic_order": "none"}, "notes_on_the_results": {"notes": ["Charges from +1 to −1 were calculated, in a supercell of 60 atoms whose images lie 10.7 Å apart. There, at one mean-value k-point, away from Γ, VASP relaxed ten defect structures with PBEsol, and then, with r²SCAN, the best at each charge that the defect held. A relaxation stops, often at its first step in the second functional, once it is predicted to gain under 4 meV more in the first or 8 meV in the second, and that gain is counted. One that runs out of steps may have up to 50 meV left. The size correction (after Kumagai and Oba) uses a static permittivity of 19 to 29 by axis. Of two sites it is on the one that is lowest at a charge of +1, by 0.04 eV in PBEsol. Its other charges were started only there, and on another site its levels may differ.", "Aligned by the mean electrostatic potential, HSE06's valence-band top lies 0.64 eV below r²SCAN's, and its conduction-band bottom 0.26 eV above r²SCAN's, whose gap is 2.59 eV with the supercell's settings. These values leave out spin–orbit coupling, which narrows the ground state's gap by 0.03 eV. Unless it is said below, a deep level stays put while those edges move, so its depth changes by that edge's shift.", "At a charge of +1, it has 1 Bi at 2.30 Å, 1 La at 2.45 Å and 3 Ba at 2.70 to 3.26 Å, where O had 1 Bi at 2.11 Å, 1 La at 2.38 Å and 3 Ba at 2.71 to 3.15 Å. At a charge of −1, it has 1 La at 2.35 Å, 1 Bi at 2.56 Å and 2 Ba at 2.59 to 2.83 Å, where O had 1 Bi at 2.11 Å, 1 La at 2.38 Å and 1 Ba at 2.71 Å, and lies 0.6 Å off the site.", "These further numbers aren't settled. A state at a charge of 0 isn't counted, since a carrier might trap itself more deeply. If it is counted, then by r²SCAN's own states, at +1, 0 and −1, the metastable (+1/0) lies 0.71 eV below the conduction-band bottom. At a charge of 0 the search for a trapped electron found one that is bound by 1.01 eV, but only 24% of it lies on its leading atom. The distortion that traps the electron costs 0.97 eV, so that its light would peak at 1.52 eV.", "At a charge of −1, but for the move of the conduction-band bottom to HSE06's, electrons are bound hardly more deeply than in the perfect crystal, if at all, and may lie on the host. So that charge isn't counted. Whether a charge more negative than +1 is stable isn't known, since that turns on an energy that this method can't give.", "These numbers aren't settled, and are only for information. With the Fermi level at the valence-band top, the formation energy came out at 4.05 eV at a charge of −1. Counted from the valence-band top, the runs put the level (+1/−1) at 2.77 eV.", "F₂ and O₂ are taken as no richer than at 1000 K and 1 bar, and all else is at 0 K. With the Fermi level less than 1.50 eV above the valence-band top its energy is below zero, so it would form until it had pushed the Fermi level back."]}, "run_times": {"this_property": ["Our DFT code, r²SCAN single point (10 atoms, 60 k-points): 8 s on 4 vCPUs (AMD EPYC).", "Our DFT code, HSE06 single point with band energies (10 atoms, 60 k-points, bands at 6 k-points): 86 s on 16 vCPUs (AMD EPYC).", "Our DFT code, r²SCAN single point with band energies (10 atoms, 5×5×5 k-mesh, bands at 4 k-points): 12 s on 4 vCPUs (AMD EPYC).", "Our DFT code, r²SCAN DFPT Γ-point phonons, permittivity and Born charges with their ground state (10 atoms, 96 k-points, further k-points of its own for the field's response): 30 s on 16 vCPUs (AMD EPYC).", "pydefect, finite-size charge corrections, 14 runs: 2 to 3 s each on 4 vCPUs (Intel Xeon), summing to 31 s.", "Its runs, timed or not, include those on the perfect crystal, and any on an element, but not those behind its hull of competing phases."]}}